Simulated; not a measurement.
{"formula": "Rb2ZnSnTe4", "space_group": "I-42m", "property": "spin–orbit splittings at the band edges", "method": {"name": "r²SCAN with spin–orbit coupling", "program": "dft", "known_error": "In our tests on 11 semiconductors with no atom heavier than tellurium, r²SCAN's split-off energies were typically 5% under the measured ones (in Carrier and Wei, arXiv:cond-mat/0403409), while its gaps are usually too narrow, and its spin splittings have had only one test against measurement (Sakano et al., arXiv:1205.3005)."}, "notes": ["The bands, and so the gap, were made self-consistent with spin–orbit coupling, with no atom moved.", "Coordinates of k are in the reciprocal axes of the conventional cell.", "The remaining notes are on the crystal's structure and ground state.", "Without spin–orbit coupling, a narrow gap in r²SCAN+rVV10 of a compound of Sb, Te, Hg or Tl can be too wide as well as too narrow.", "With spin–orbit coupling a gap in r²SCAN+rVV10 is usually too narrow, so it needn't be nearer the real one than the gap without."], "structure": {"cell": {"a": 8.793, "c": 7.169}, "sites": [["Rb", "4c", 0, 0.5, 0], ["Zn", "2a", 0, 0, 0], ["Sn", "2b", 0, 0, 0.5], ["Te", "8i", 0.1666, 0.1666, 0.2434]], "relaxed_in": "r²SCAN+rVV10", "starting_structure": "a calculated one, made by putting other elements into a structure from the Materials Project or the Crystallography Open Database and relaxing it with the learned potential PET-OMat"}, "values": {"r²SCAN_gap_without_the_coupling_eV": 1.02, "r²SCAN_gap_with_the_coupling_eV": 0.8, "valence_top_at": "Γ", "conduction_bottom_at": "near k = (0.99, 0.01, 0)", "valence_spin_splitting_meV": 0, "valence_spin_splitting_coefficient_α_eV_Å": "under 0.05", "conduction_spin_splitting_meV": 3, "conduction_spin_splitting_coefficient_α_eV_Å": 0.13}, "ground_state": {"method": "r²SCAN+rVV10", "program": "dft", "energy_above_hull_meV_per_atom": 0, "magnetic_order": "none"}, "notes_on_the_results": {"notes": ["Without the coupling, neither edge is a threefold level that lies clear of the other bands, so no split-off energy is given.", "Spins at the valence edge: the band's two branches lie within 1 meV of each other. Near Γ they have no splitting that is linear in k, or one with a coefficient under 0.05 eV Å. The fit gives about 0.044, which is too small to be resolved here.", "Spins at the conduction edge: the band's two branches lie 2.8 meV apart. The edge lies 0.011 Å⁻¹ from the zone-boundary point k = (1, 0, 0), where time reversal makes them meet, and under 1 meV lower than the band there. Near that point they part by 2αk, with a linear coefficient α of 0.13 eV Å across [0 0 1] and next to nothing along it. The spins turn the opposite way to k as k goes round the point, in Dresselhaus's pattern. Their component along any one axis makes up at most 50% of their squared length, with each direction of k weighted by its splitting squared. Rashba's pattern makes up 0% of the spins' squared length, with the same weights."]}, "run_times": {"this_property": ["r²SCAN single point, 2 runs (8 atoms): 7 s (32 k-points) and 13 s (192 k-points) on 4 vCPUs.", "r²SCAN single point with band energies, 2 runs (8 atoms, 32 k-points): 15 s (bands at 36 k-points) and 19 s (bands at 12 k-points) on 4 vCPUs (Intel Xeon).", "r²SCAN+SOC single point with band energies (8 atoms, 32 k-points, with a search for the band edges over many further k-points): 32 s on 16 vCPUs (Intel Xeon).", "Together these used 12 vCPU-minutes."]}}